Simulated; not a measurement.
{"formula": "Na2Ir(OH)6", "space_group": "P-1", "property": "electronic permittivity and Born charges", "method": {"name": "HSE06 perturbation theory, with the ions held, on the structure from r²SCAN+rVV10, in its magnetic order", "program": "dft", "known_error": "In our tests of HSE06 on 15 magnetic insulators, beside four in which it gave no value or didn't finish, the electronic permittivity was typically 6% from the measured one, and no crystal's mean error was much over 10%, except in two compounds of Eu, whose values were 20 and 51% too high, but no tested crystal was molecular or hydrogen-bonded or was made of layers or chains or had a moment on a 4d or 5d metal."}, "notes": ["The indices and the reflectance, at normal incidence, hold well below the gap and above the vibrations, and the polarisability is by Clausius and Mossotti's relation. A single permittivity is a mean over directions, and the single index and the reflectance follow from the mean electronic permittivity. The principal indices are listed lowest first, and the birefringence is their spread.", "Tensors have x along a and y in the plane of a and b, and a Born tensor is that of the atom at its site's listed position, with a row for each direction of the field. An element's sites are numbered in the structure's order.", "The values leave out spin–orbit coupling.", "The remaining notes are on the crystal's structure and ground state.", "Without a U, the gap in r²SCAN+rVV10 of a compound with moments on an open d shell can be several times too narrow.", "The magnetic orders were compared without spin–orbit coupling, which is strong on Ir, and can change which is lowest.", "r²SCAN+rVV10 can choose the wrong magnetic order, or give one to a crystal that really has none."], "caution": "Some of these results are doubtful; see the notes after them.", "values": {"electronic_permittivity": 2.92, "refractive_index": 1.71, "principal_refractive_indices": [1.665, 1.693, 1.769], "birefringence": 0.104, "reflectance_below_the_gap": 0.069, "electronic_polarisability_Å3_per_formula_unit": 12.4, "electronic_permittivity_tensor": [[3.07, 0.09, 0.09], [0.09, 2.89, 0], [0.09, 0, 2.81]], "born_charges_e": [{"site": "Na", "mean": 1.07, "tensor": [[0.95, -0.14, -0.09], [-0.11, 1.12, -0.06], [-0.07, -0.05, 1.15]]}, {"site": "Ir", "mean": 3.21, "tensor": [[3.74, 0.21, 0.16], [0.23, 3.22, -0.38], [0.13, -0.23, 2.67]]}, {"site": "O1", "mean": -1.33, "tensor": [[-1.23, -0.54, 0.33], [-0.44, -1.86, 0.37], [0.34, 0.46, -0.91]]}, {"site": "O2", "mean": -1.28, "tensor": [[-0.86, -0.07, -0.26], [-0.09, -1.17, -0.46], [-0.33, -0.48, -1.8]]}, {"site": "O3", "mean": -1.31, "tensor": [[-2.11, 0.48, -0.25], [0.45, -0.95, 0.24], [-0.18, 0.2, -0.88]]}, {"site": "H1", "mean": 0.4, "tensor": [[0.36, 0.02, 0.14], [0.06, 0.46, -0.1], [0.24, -0.13, 0.39]]}, {"site": "H2", "mean": 0.42, "tensor": [[0.51, 0.01, 0.04], [-0.03, 0.57, 0.18], [-0.05, 0.05, 0.18]]}, {"site": "H3", "mean": 0.42, "tensor": [[0.5, 0.14, 0.01], [0.05, 0.22, 0.02], [-0.01, 0.06, 0.53]]}]}, "structure": {"cell": {"a": 5.643, "b": 5.706, "c": 5.725, "alpha": 60.53, "beta": 61.25, "gamma": 60.99}, "sites": [["Na", "2i", 0.3362, 0.3307, 0.3349], ["Ir", "1a", 0, 0, 0], ["O", "2i", 0.0915, 0.3632, 0.7871], ["O", "2i", 0.2076, 0.9185, 0.6259], ["O", "2i", 0.3733, 0.7912, 0.0753], ["H", "2i", 0.1078, 0.8244, 0.6208], ["H", "2i", 0.1738, 0.3811, 0.8895], ["H", "2i", 0.3749, 0.8598, 0.1991]], "relaxed_in": "r²SCAN+rVV10", "starting_structure": "a calculated one from the Open Quantum Materials Database"}, "ground_state": {"method": "r²SCAN+rVV10", "program": "dft", "energy_above_hull_meV_per_atom": 21, "magnetic_order": "antiferromagnetic"}, "notes_on_the_results": {"notes": ["Light that passes straight through the layers has indices of 1.667 and 1.694, which differ by 0.028.", "Where the gap without exact exchange is narrow or closed, as it is here, HSE06's electronic permittivity can be far off.", "The structure's stability wasn't tested in HSE06. In r²SCAN+rVV10 a vibration at Γ is imaginary, at 272i cm⁻¹.", "The remaining notes are on the crystal's structure and ground state.", "The crystal's relaxation began in space group R-3 with 15 atoms in the primitive cell, and didn't keep that symmetry."]}, "run_times": {"this_property": ["HSE06 single point (30 atoms, 36 k-points, spin-polarised): 63 s on 16 vCPUs (Intel Xeon).", "HSE06 DFPT permittivity and Born charges with their ground state (30 atoms, 36 k-points, further k-points of its own for the field's response, spin-polarised): 15 min on 32 vCPUs (Intel Xeon).", "Together these used 8.1 vCPU-hours."]}}